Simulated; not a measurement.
{"formula": "BaGa2As2O7", "space_group": "R32", "property": "Seebeck coefficient against doping and temperature", "of": {"carriers": "electrons"}, "method": {"name": "Boltzmann equation at a constant relaxation time, on HSE06's bands with spin–orbit coupling, as our own script fitted them to its levels and r²SCAN's", "program": "The DFT code and BoltzTraP2 26.3.1", "known_error": "In our only tests with gaps over 1 eV in r²SCAN, on three oxides and TiCoSb, whose gaps reach 2.2 eV, it fell short of all 14 measured coefficients, typically by a third. Our checks add no k-points between the lines that a note describes, so a value can occasionally be off by several times what they show, above all where many bands cross near an edge, as in a supercell."}, "notes": ["Each mass is that of one parabolic band with as many electrons and the same conductivity or Seebeck coefficient.", "The values without an axis are for grains of all orientations side by side.", "While one sign of carrier conducts, the coefficient depends on how the relaxation time changes with energy, and not on its length. The second set of values has scattering in proportion to the density of states, which in doped crystals missed measurements by more, nearly always falling short, and sometimes had the wrong sign.", "The highest power factor is sought among the dopings of 10¹⁷ to 10²¹ per cm³ that give the coefficient the carriers' own sign, and leave the Fermi level within 0.5 eV of the gap.", "Doping only moves the Fermi level in the static crystal's bands, which is crude at 10²¹ per cm³. Phonon drag and polarons are left out, and whether the crystal can be so doped or so heated isn't calculated.", "The remaining notes are on the crystal's structure and ground state.", "The gap in r²SCAN is typically 20 to 30% too narrow, by our tests."], "values": {"net_doping_per_cm3": [1e+18, 1e+19, 1e+20, 1e+21], "seebeck_coefficient_microvolt_per_K": {"300 K": [-668, -470, -272, -86], "600 K": [-726, -527, -329, -132], "900 K": [-752, -554, -355, -154]}, "seebeck_coefficient_with_scattering_by_density_of_states_microvolt_per_K": {"300 K": [-653, -455, -257, -67], "600 K": [-710, -511, -313, -118], "900 K": [-741, -543, -344, -147]}, "seebeck_coefficient_by_axis_microvolt_per_K": {"a": {"300 K": [-667, -468, -270, -83], "600 K": [-723, -524, -326, -129], "900 K": [-750, -552, -353, -153]}, "c": {"300 K": [-686, -487, -290, -114], "600 K": [-752, -553, -355, -155], "900 K": [-771, -572, -373, -168]}}, "conductivity_over_relaxation_time_1e18_per_ohm_m_s": {"300 K": [0.015, 0.15, 1.5, 14], "600 K": [0.013, 0.13, 1.3, 12], "900 K": [0.011, 0.11, 1.1, 10]}, "conductivity_over_relaxation_time_by_axis_1e18_per_ohm_m_s": {"a": {"300 K": [0.021, 0.21, 2.1, 18], "600 K": [0.018, 0.18, 1.8, 16], "900 K": [0.015, 0.15, 1.5, 13]}, "c": {"300 K": [0.0035, 0.035, 0.35, 3.8], "600 K": [0.0037, 0.037, 0.37, 3.8], "900 K": [0.0035, 0.035, 0.35, 3.4]}}, "fermi_level_above_the_conduction_band_bottom_eV": {"300 K": [-0.15, -0.09, -0.02, 0.08], "600 K": [-0.34, -0.22, -0.09, 0.06], "900 K": [-0.54, -0.36, -0.18, 0.03]}, "conductivity_mass_in_electron_masses": {"300 K": [1.9, 1.9, 1.9, 2.1], "600 K": [2.1, 2.1, 2.2, 2.4], "900 K": [2.5, 2.5, 2.5, 2.8]}, "seebeck_mass_in_electron_masses": {"300 K": [3.9, 3.9, 3.8, 3.0], "600 K": [3.0, 3.0, 3.0, 2.5], "900 K": [2.5, 2.5, 2.4, 2.1]}, "highest_power_factor_over_relaxation_time_1e10_W_per_m_K2_s": {"300 K": 14, "600 K": 23, "900 K": 25}, "doping_at_that_power_factor_per_cm3": {"300 K": 3e+20, "600 K": 5e+20, "900 K": 7e+20}, "seebeck_coefficient_at_that_power_factor_microvolt_per_K": {"300 K": -171, "600 K": -184, "900 K": -188}, "gap_of_these_bands_eV": 5.4}, "structure": {"cell": {"a": 5.357, "c": 25.048}, "sites": [["Ba", "3a", 0, 0, 0], ["Ga", "6c", 0, 0, 0.4296], ["As", "6c", 0, 0, 0.2302], ["O", "3b", 0, 0, 0.5], ["O", "18f", 0.019, 0.5953, 0.9336]], "relaxed_in": "r²SCAN", "starting_structure": "a calculated one, made by putting other elements into a structure from the Materials Project or the Crystallography Open Database and relaxing it with the learned potential PET-OMat"}, "ground_state": {"method": "r²SCAN", "program": "dft", "energy_above_hull_meV_per_atom": 0, "magnetic_order": "none"}, "notes_on_the_results": {"notes": ["The bands are r²SCAN's, corrected by a fit to HSE06's own levels at 35 k-points. Near the edges the fit misses a point that is left out of it by about 3 meV, on average.", "The bands have a gap of 5.40 eV, against a gap of 4.53 eV in r²SCAN with spin–orbit coupling.", "Within 0.3 eV of their bottom, the conduction bands have minima at a point near k = (0.29, 0.36, 1) (2 valleys). Here k is in the reciprocal axes of the conventional cell. Valleys with a barrier of under 15 meV between them count as one. Where two bands cross, the interpolation can make the crossing look like a valley.", "The sums count the calculated bands' states within 1.2 eV of the band edges, with BoltzTraP2's limit on the Fermi function's argument (fd._FD_XMAX) set to 60. For the second set, our script finds the mean squared velocity at each energy in bins of 0.005 meV, on up to eight randomly shifted k-meshes.", "BoltzTraP2 interpolated the bands from 319 k-points that symmetry leaves distinct, and misses further points near the edges by about 1 meV. The crystal's lattice planes lie up to 8.3 Å apart, so each k-point near a band edge was put on a line of 16 across the zone, at right angles to those planes. As a check, the sums were repeated with lines of half as many, and with a Fourier series that is smoother from one line to the next, each time with other random shifts. That changes the given tables of Seebeck coefficients and conductivities by 1% or less, with a coefficient's size taken as at least 86 μV/K and at most 500."]}, "run_times": {"this_property": ["r²SCAN+SOC single point with band energies, 3 runs (12 atoms, 49 k-points): from 8 s (bands at 15 k-points) to 36 s (bands at 120 k-points) on 16 vCPUs (AMD EPYC), summing to 56 s.", "r²SCAN+SOC single point with band energies (12 atoms, 49 k-points, bands at 5 k-points): 15 s on 4 vCPUs (AMD EPYC).", "Gaussian-process model of a hybrid's correction to the bands, 3 runs: 1 to 2 s each on 4 vCPUs (AMD EPYC), summing to 4 s.", "HSE06+SOC single point with band energies, 2 runs (12 atoms, 25 k-points, light settings): 2.2 min (bands at 12 k-points) and 6.8 min (bands at 18 k-points) on 16 vCPUs.", "r²SCAN+SOC single point with band energies, 2 runs (12 atoms, 49 k-points, bands at 109 k-points): 3.4 to 3.8 min each on 16 vCPUs (Intel Xeon).", "BoltzTraP2, band interpolation and Boltzmann transport, 3 runs (12 atoms, 16 bands): from 20 s (163 irreducible k-points) to 28 s (319 irreducible k-points) on 4 vCPUs (AMD EPYC), summing to 71 s.", "BoltzTraP2, band interpolation and search for valleys (12 atoms, 16 bands, 107 irreducible k-points): 2 s on 4 vCPUs (AMD EPYC).", "Together these used 4.7 vCPU-hours."]}}